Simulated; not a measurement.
{"formula": "Rb4UBr7", "space_group": "C2/m", "property": "refractive index and optical absorption", "method": {"name": "r²SCAN+U by independent particles, moved to HSE06's gap, without excitons, local fields, phonons or spin–orbit coupling", "program": "dft", "known_error": "We have no test on magnets, and in our tests on 54 other crystals with direct gaps over 1.2 eV, it missed the refractive index measured below the gap by 3% on average."}, "notes": ["In a magnet one shift for all transitions is crude, and those within an ion's own shell, which colour many such crystals, are missing. With uranium, spin–orbit coupling could lower the edge by anything from almost nothing to about 1.2 eV, and no value from this spectrum is corrected for that. If p, d or f levels of uranium form a band edge, spin–orbit coupling mixes them, which can brighten a weak or forbidden transition, though not one that parity forbids, and can shrink the spread between polarisations. r²SCAN+U misplaces the f levels of uranium, so the transitions from or to them are unreliable.", "Spin–orbit coupling, which is left out, splits a partly filled f shell, and may change the gap and this spectrum markedly.", "The onsets share the error of HSE06's gap. We have no test on such magnets, and in our tests on four magnetic dioxides of actinides HSE06 missed the measured gap by 0.3 eV on average.", "The remaining notes are on the crystal's structure and ground state.", "The ground state's moments on uranium are the spins alone, without the orbital moments that spin–orbit coupling brings. The real moments on uranium, and their order, may be quite different, or they may vanish.", "In our tests on UO₂, CeO₂ and CeF₃, the gap in r²SCAN+U was about 1 to 3 eV too narrow (against the measured gaps in Chen and Kaltsoyannis, J. Phys. Chem. C 126, 11426, 2022; Lukens et al., Chemical Science, 2023; and Itoh et al., Journal of Luminescence, 2009).", "With spin–orbit coupling a gap in r²SCAN+U is usually too narrow, so it needn't be nearer the real one than the gap without.", "r²SCAN+U can choose the wrong magnetic order, or give one to a crystal that really has none."], "caution": "The crystal's structure or ground state is in some doubt; see the notes after the results.", "structure": {"cell": {"a": 25.148, "b": 5.792, "c": 7.563, "beta": 106.22}, "sites": [["Rb", "4i", 0.2888, 0, 0.7854], ["Rb", "4i", 0.4142, 0, 0.3496], ["U", "2a", 0, 0, 0], ["Br", "2b", 0, 0.5, 0], ["Br", "4i", 0.0587, 0, 0.385], ["Br", "4i", 0.1087, 0, 0.9328], ["Br", "4i", 0.2813, 0, 0.2941]], "relaxed_in": "r²SCAN+U (U = 1 eV on uranium)", "starting_structure": "a calculated one from the Alexandria database"}, "values": {"refractive_index_at_long_wavelengths": 1.65, "electronic_permittivity": 2.72, "refractive_index_at_589_nm": 1.7, "refractive_index_at_589_nm_by_polarisation": {"at 25° from c": 1.67, "at 41° from a": 1.69, "along b": 1.73}, "birefringence_at_long_wavelengths": 0.026, "birefringence_at_589_nm": 0.059, "abbe_number": null, "onset_of_direct_absorption_at_1_per_μm_eV": 2.66, "onset_above_band_gap_eV": 0.01, "onset_of_direct_absorption_at_10_per_μm_eV": 5.74, "direct_absorption_at_589_nm_per_μm": 0, "efficiency_of_an_ideal_solar_cell_0.5_μm_thick_by_direct_absorption_percent": 8.6}, "ground_state": {"method": "r²SCAN+U", "program": "dft", "energy_above_hull_meV_per_atom": 99, "magnetic_order": "ferromagnetic", "kind_of_order_is_decided_in_this_method": false}, "notes_on_the_results": {"notes": ["Every transition is moved up by 0.60 eV, which makes the least direct gap 2.66 eV, as in HSE06. That is also its band gap, to within 0.02 eV.", "The transition across r²SCAN+U's least direct gap, at Γ, is weak: its Kane energy 2|p|²/m is 0.12 eV, as a mean over polarisations. The first transition at that point whose mean Kane energy is 1 eV or more lies 2.44 eV higher.", "Some polarisation reaches 1 per μm at 2.66 eV, and at 2.91 eV all of them do, a spread of 0.25 eV. The first polarisation lies along b and the last along a, 90° apart.", "Up to 10 eV, the mean ε₂, smoothed by 0.1 eV, has peaks of 0.52 at 2.9 eV, 0.32 at 3.7 eV, 2.3 at 6.6 eV and 3.4 at 8.5 eV.", "The mean index rises by 0.0819 from 656 to 486 nm, for an Abbe number of 8.5, which doesn't count, since the crystal absorbs at or near those wavelengths.", "Sunlight (AM1.5G) offers 4.5 mA/cm² above the band gap of 2.65 eV, of which a film 500 nm thick on a mirror, with no reflection at its front, absorbs 4.0. With only the radiative loss of a perfect absorber with that gap, a film's efficiency would be 8.6%.", "The remaining notes are on the crystal's structure and ground state.", "The magnetic order is undecided, since the lowest states are too close to rank with confidence."]}, "run_times": {"this_property": ["HSE06 single point with band energies, 2 runs (12 atoms, 15 k-points, bands at 5 k-points, spin-polarised): 3.6 to 6.2 min each on 16 vCPUs.", "PBEsol+U single point, 2 runs (12 atoms, 6 k-points, spin-polarised): 20 to 73 s each on 4 vCPUs (Intel Xeon).", "PBEsol+U search for the lowest filling of the orbitals (12 atoms, 6 k-points, spin-polarised, light settings): 59 s on 4 vCPUs (Intel Xeon).", "r²SCAN+U single point with independent-particle optics, 2 runs (12 atoms, 120 k-points, spin-polarised): 99 s (1 k-point for the optics, 40 empty bands) and 8.2 min (99 empty bands, k·p interpolation between the k-points) on 16 vCPUs.", "Together these used 5.4 vCPU-hours."]}}